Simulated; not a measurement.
{"formula": "Ag2Se", "space_group": "Pnma", "property": "infrared spectrum", "method": {"name": "r²SCAN, from the harmonic vibrations at Γ and the Born charges", "program": "dft", "known_error": "In our tests of r²SCAN on 200 measured infrared and Raman lines of 41 crystals, half of the frequencies were within 1.6% and nine in ten within 7%, soft ones worst, but no intensity was compared with a measurement."}, "notes": ["By symmetry, the optical modes are 6Ag + 3B1g + 6B2g + 3B3g, seen in Raman spectra alone; 5B1u + 2B2u + 5B3u, seen in infrared spectra alone; and 3Au, seen in neither.", "Only a few kinds of bond are examined in naming a mode's motion, so it may also stretch others.", "The lines are at their harmonic, transverse frequencies. Stability away from Γ wasn't calculated. Intensities are areas, averaged over directions and for a mole of the formula as it's written. A relative one has the largest as 100, and is null where symmetry forbids the line. Brackets give the direction of the field that is absorbed. Only the main shares of the kinetic energy are given.", "The remaining notes are on the crystal's structure and ground state.", "r²SCAN puts Cu's and Ag's filled d levels too high, so such a compound's gap is typically 0.6 to 1.1 eV too narrow, and can close."], "caution": "Some of these results are doubtful; see the notes after them.", "values": {"infrared_active_lines": 12, "strongest_line_cm-1": null}, "structure": {"cell": {"a": 7.163, "b": 4.887, "c": 6.993}, "sites": [["Ag", "4c", 0.0763, 0.25, 0.2012], ["Ag", "4c", 0.3899, 0.25, 0.9292], ["Se", "4c", 0.2823, 0.25, 0.5307]], "relaxed_in": "r²SCAN", "starting_structure": "a calculated one from the Open Quantum Materials Database"}, "ground_state": {"method": "r²SCAN", "program": "dft", "energy_above_hull_meV_per_atom": 9, "magnetic_order": "none"}, "notes_on_the_results": {"notes": ["In r²SCAN the gap is only 0.08 eV, under our limit of 0.1 eV, below which the response to a field may not be converged. So the spectrum's numbers are only as calculated, and none but the number of lines counts as a value.", "The Born charges, as means over directions and each element's atoms, are 1.49 for Ag and −2.97 for Se. A line's dipole needn't follow from the mean Born charges, since their principal values run from 1.02 to 1.89 for Ag.", "The remaining notes are on the crystal's structure and ground state.", "The crystal lies 9 meV per atom above another structure of this formula, a measured one (COD 2230972) in space group P2_12_12_1."]}, "run_times": {"this_property": ["r²SCAN DFPT Γ-point phonons, permittivity and Born charges with their ground state (12 atoms, 160 k-points, further k-points of its own for the field's response): 3.4 min on 16 vCPUs (AMD EPYC)."]}}